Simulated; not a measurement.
{"formula": "InSbTe3", "space_group": "R3m", "property": "relaxed structure and formation energy", "method": {"name": "r²SCAN+rVV10", "program": "dft", "known_error": "On layered crystals in our tests, it missed measured formation enthalpies by 0.08 eV per atom and volumes by 1.9% on average. Its competing phases and elements may have used any of our builds. Put on one zero, their energies agreed within 0.13 meV per atom in nine of ten, but about one magnetic run in fifty ended in another state."}, "notes": ["A learned potential took the relaxation's first steps, and DFT finished it. No distortion of lower symmetry was looked for, except any that an order of spins or orbitals brings, so the crystal may be unstable against one.", "The hull is built from a list of measured and predicted phases of these elements, in the same method. Most of those were relaxed by a learned potential and then loosely by DFT, which in a few left the potential's cell as it was.", "A label such as Te1 counts that element's sites, in the structure's order.", "The formation energy is relative to fcc In, rhombohedral Sb and trigonal Te.", "Without spin–orbit coupling, a narrow gap in r²SCAN+rVV10 of a compound of Sb, Te, Hg or Tl can be too wide as well as too narrow.", "With spin–orbit coupling a gap in r²SCAN+rVV10 is usually too narrow, so it needn't be nearer the real one than the gap without."], "caution": "Some of these results are doubtful; see the notes after them.", "structure": {"cell": {"a": 4.277, "c": 30.417}, "sites": [["In", "3a", 0, 0, 0], ["Sb", "3a", 0, 0, 0.205], ["Te", "3a", 0, 0, 0.3826], ["Te", "3a", 0, 0, 0.604], ["Te", "3a", 0, 0, 0.8165]], "relaxed_in": "r²SCAN+rVV10", "before_relaxation": {"source": "a calculated one, made by putting other elements into a structure from the Materials Project or the Crystallography Open Database and relaxing it with the learned potential PET-OMat", "space_group": "R3m", "cell": {"a": 4.323, "c": 31.394}, "sites": [["In", "3a", 0, 0, 0], ["Sb", "3a", 0, 0, 0.2075], ["Te", "3a", 0, 0, 0.3811], ["Te", "3a", 0, 0, 0.6039], ["Te", "3a", 0, 0, 0.8209]]}}, "values": {"formation_energy_eV_per_atom": -0.258, "energy_above_hull_meV_per_atom": 15, "cohesive_energy_eV_per_atom": 2.85, "band_gap_eV": 0.11, "gap_is_direct": false, "least_direct_gap_eV": 0.75, "density_g_per_cm3": 6.4, "volume_Å3_per_atom": 32.12, "magnetic_order": "none", "formation_energy_with_spin_orbit_eV_per_atom": -0.254, "band_gap_with_spin_orbit_eV": 0.0, "states_at_fermi_level_with_spin_orbit_per_eV_per_atom": 0.01, "dimensions_of_bonding": 2, "is_polar": true, "nearest_neighbours_Å": {"In–Te": 2.89, "Sb–Te": 2.98}, "neighbours": {"In": "6 Te (3 at 2.89 and 3 at 3.12 Å) [InTe₆ octahedron, angles 87 to 96°]", "Sb": "6 Te (3 at 2.98 and 3 at 3.18 Å) [SbTe₆ octahedron, angles 85 to 92°]", "Te1": "3 In at 2.89 Å", "Te2": "3 In at 3.12 Å and 3 Sb at 3.18 Å", "Te3": "3 Sb at 2.98 Å"}, "lowest_mixture_of_other_formulas": [{"formula": "In2Te3", "space_group": "Cc", "share_of_atoms": 0.5, "formation_energy_eV_per_atom": -0.42, "structure_is_from": "our own calculations"}, {"formula": "Sb2Te3", "space_group": "R-3m", "share_of_atoms": 0.5, "formation_energy_eV_per_atom": -0.128, "structure_is_from": "the Materials Project"}], "energy_above_that_mixture_meV_per_atom": 15}, "notes_on_the_results": {"notes": ["The values with spin–orbit coupling rest on a further run, with no atom moved. All the others leave it out. The states at the Fermi level that it has with the coupling are averaged over about 0.1 eV, and the mesh of k-points doesn't resolve so few.", "With a gap as narrow as this crystal's, r²SCAN+rVV10 can put the wrong valley lowest, as it does in Ge.", "Through its 6 Te, In shares edges with 6 In and 3 Sb, and corners with 3 Sb. Through its 6 Te, Sb shares edges with 3 In and 6 Sb, and corners with 3 In.", "The strongest bonds, judged by their lengths, form layers, and the shortest contact between those is Te–Te at 3.93 Å.", "Another structure of this formula, one built by analogy with a form of InSbS₃, in space group Pnma, lies 21 meV per atom above the crystal.", "No moments survive from a start with parallel spins.", "The band gap is indirect, from a point near k = (0, 0.07, 1.41) to a point near k = (0, 0.43, 0.5). The least direct gap lies at the zone-boundary point k = (0, 0, 1.5). Here k is in the reciprocal axes of the conventional cell.", "With spin–orbit coupling it has no gap, as the valence and conduction bands touch."]}, "run_times": {"relaxation_and_ground_state": ["r²SCAN+rVV10 single point, 2 runs (5 atoms): 6 s (64 k-points, spin-polarised) and 22 s (100 k-points) on 4 vCPUs (AMD EPYC).", "r²SCAN+rVV10 relaxation (5 atoms, 121 k-points, 7 steps): 26 s on 4 vCPUs (Intel Xeon Platinum 8259CL).", "r²SCAN+rVV10 relaxation (5 atoms, 338 k-points, 5 steps): 10 s on 16 vCPUs (AMD EPYC).", "r²SCAN+rVV10 single point with band energies, 4 runs (5 atoms, 169 k-points): from 5 s (bands at 6 k-points) to 37 s (bands at 89 k-points) on 4 vCPUs, summing to 59 s.", "r²SCAN+rVV10+SOC single point with band energies (5 atoms, 100 k-points, bands at 12 k-points): 30 s on 4 vCPUs (Intel Xeon Platinum 8259CL).", "r²SCAN+rVV10+SOC single point with density of states (5 atoms, 121 k-points, 968-point k-mesh for the density of states): 33 s on 4 vCPUs (Intel Xeon 6975P-C).", "Together these used 14 vCPU-minutes."]}}